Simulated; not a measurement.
{"formula": "Sr3NiGe2O8", "space_group": "P-3m1", "property": "magnetic ordering temperature, exchange couplings and magnons", "method": {"name": "r²SCAN+U (U = 2.4 eV on Ni) fit to collinear orders' energies, with a classical Monte Carlo", "program": "The DFT code and UppASD 6.0.2", "known_error": "On oxides and fluorides with a U it was mostly too low, and came within a quarter of the measured ordering temperature for 7 of 9 in our first test but only 1 of 11 in a second, where it gave 0.1 to 2 times the measured one, and it was far too high for a ferromagnetic iodide."}, "notes": ["These values belong to the calculated collinear order, which may well not be the real one, and another order would have others.", "The couplings are from the energies of collinear orders, with the relaxed crystal held. 6 runs were made, in cells of up to 28 atoms. The k-meshes have 24 to 36 points.", "They are fitted to E = −Σ J e·e over pairs of unit vectors, so a positive J favours parallel spins. There are 3 couplings, out to 9.0 Å, which take in those of longer bonds. They have as many terms as there are energies, so nothing tests the fit.", "The model leaves out anisotropy, which can hold a collinear order against a small gain.", "The Curie–Weiss temperature is much rougher than an ordering temperature, and can have the wrong sign where couplings compete.", "A coupling's neighbours are the number of such pairs that an atom of its first site has, on average.", "With the same couplings, quantum spins S would have mean-field and Curie–Weiss temperatures (S + 1)/S times as large as these classical ones.", "With a U the couplings and magnons may still be too strong. Classical spins order too low, which can hide that in the temperature.", "The remaining notes are on the crystal's structure and ground state.", "In our tests on oxides of divalent Mn or Ni, the gap in r²SCAN with a U was mostly too narrow, by up to 1.8 eV.", "r²SCAN+U can choose the wrong magnetic order, or give one to a crystal that really has none."], "caution": "Some of these results are doubtful; see the notes after them.", "structure": {"cell": {"a": 5.554, "c": 7.055}, "sites": [["Sr", "1a", 0, 0, 0], ["Sr", "2d", "1/3", "2/3", 0.3551], ["Ni", "1b", 0, 0, 0.5], ["Ge", "2d", "1/3", "2/3", 0.7879], ["O", "2d", "1/3", "2/3", 0.0296], ["O", "6i", 0.1666, 0.8334, 0.6851]], "relaxed_in": "r²SCAN+U (U = 2.4 eV on Ni)", "starting_structure": "a calculated one from the Alexandria database"}, "values": {"neel_temperature_K": null, "mean_field_temperature_K": null, "curie_weiss_temperature_K": -22, "model_keeps_the_order": false, "magnon_bandwidth_meV": null, "mean_spins_with_what_they_induce_μB": {"Ni": 2.0}, "chief_couplings": [{"pair": "Ni–Ni", "distance_Å": 5.55, "neighbours": 6, "spins": "67% opposed", "J_meV": -0.93}, {"pair": "Ni–Ni", "distance_Å": 7.06, "neighbours": 2, "spins": "parallel", "J_meV": 0.02}, {"pair": "Ni–Ni", "distance_Å": 8.98, "neighbours": 12, "spins": "67% opposed", "J_meV": 0.0}]}, "ground_state": {"method": "r²SCAN+U", "program": "dft", "energy_above_hull_meV_per_atom": 44, "magnetic_order": "antiferromagnetic"}, "notes_on_the_results": {"notes": ["All of one atom's couplings add up to: Ni +1.91 meV. In such a sum each counts as positive where it favours this order. In the model, parallel spins lie 3.7 meV per spin above this order, with the structure held.", "Cooled in UppASD, the model ends in a spiral or canted state, 0.47 meV per spin below this order. That gain is 32.9% of the cooled state's energy. In that state the Ni–Ni pairs at 5.55 Å that are parallel in this order have a mean cosine of −0.50, and the Ni–Ni pairs at 5.55 Å that are opposed in this order have a mean cosine of −0.50.", "In a classical Monte Carlo (UppASD) the cooled state orders at 4.2 K, against 11 K in mean field. Since that state isn't the collinear order that was calculated, neither of its temperatures is given as a value. In one direction its order has next to no stiffness, since its layers or chains are hardly coupled or since couplings cancel, and a lone layer or chain of such spins never quite orders. So the Monte Carlo's figure is only an estimate: the temperature at which the order spreads across the finite sample that was simulated, or across one of its layers. Whether and where the real crystal orders would depend on its anisotropy and on quantum fluctuations, which are left out."]}, "run_times": {"this_property": ["r²SCAN+U single point, 4 runs (28 atoms, spin-polarised): from 10 s (36 k-points) to 17 s (24 k-points) on 16 vCPUs, summing to 49 s.", "r²SCAN+U single point, 2 runs (28 atoms, 36 k-points, spin-polarised): 20 to 21 s each on 4 vCPUs (AMD EPYC).", "UppASD, classical Heisenberg Monte Carlo temperature scan with the model's ground state (2 spins and 20 couplings per cell, supercells of some thousands of spins): 42 s on 16 vCPUs (AMD EPYC).", "Together these used 27 vCPU-minutes."]}}